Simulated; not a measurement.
{"formula": "Sr2NiPt4Si3", "space_group": "P-4m2", "property": "relaxed structure and formation energy", "method": {"name": "r²SCAN", "program": "our DFT code", "known_error": "On magnetic metals in our tests, it missed measured formation enthalpies by 0.08 eV per atom and volumes by 2% on average. Its competing phases and elements may have used any of our builds. Put on one zero, their energies agreed within 0.13 meV per atom in nine of ten, but about one magnetic run in fifty ended in another state."}, "notes": ["A learned potential took the relaxation's first steps, and DFT finished it. No distortion of lower symmetry was looked for, except any that an order of spins or orbitals brings, so the crystal may be unstable against one.", "The values with spin–orbit coupling rest on a further run, with no atom moved and the spins started along c. All the others leave it out. In our tests on six compounds, our DFT code and VASP differed by 0.01 eV per atom on average in the coupling's effect on the formation energy.", "The hull is built from a list of measured and predicted phases of these elements, in the same method. Most of those were relaxed by a learned potential and then loosely by DFT, which in a few left the potential's cell as it was.", "In our tests the cohesive energies of 22 transition metals missed by 0.4 eV per atom on average, and a compound carries its elements' errors in proportion.", "The states at the Fermi level are averaged over about 0.1 eV.", "A label such as Pt1 counts that element's sites, in the structure's order.", "The formation energy is relative to fcc Sr (ferromagnetic in r²SCAN, unlike the real metal; the moments lower that metal by about 8 meV per Sr atom), ferromagnetic fcc Ni, fcc Pt and diamond Si.", "Our list of phases has no other structure of this formula, so none was compared.", "r²SCAN can give a metal moments that are too large, or that the real one lacks, and can choose the wrong order."], "caution": "Some of these results are doubtful; see the notes after them.", "values": {"formation_energy_eV_per_atom": -0.854, "energy_above_hull_meV_per_atom": 103, "cohesive_energy_eV_per_atom": 5.35, "band_gap_eV": 0.0, "states_at_fermi_level_per_eV_per_atom": 0.51, "unenhanced_sommerfeld_coefficient_mJ_per_K2_per_mol_of_atoms": 1.2, "density_g_per_cm3": 10.03, "volume_Å3_per_atom": 18.19, "magnetic_order": "antiferromagnetic", "kind_of_order_is_decided_in_this_method": true, "net_moment_μB_per_formula_unit": 0.0, "formation_energy_with_spin_orbit_eV_per_atom": -0.837, "band_gap_with_spin_orbit_eV": 0.0, "states_at_fermi_level_with_spin_orbit_per_eV_per_atom": 0.53, "dimensions_of_bonding": 3, "is_polar": false, "nearest_neighbours_Å": {"Pt–Si": 2.42, "Ni–Pt": 2.49, "Sr–Ni": 3.22}, "neighbours": {"Sr": "2 Ni at 3.22 Å, 6 Si (2 at 3.22 and 4 at 3.30 Å) and 8 Pt (4 at 3.24 and 4 at 3.32 Å) [1 more Si at 3.78 Å]", "Ni": "4 Pt at 2.49 Å, 4 Si at 3.04 Å and 4 Sr at 3.22 Å", "Pt1 and Pt2": "4 Si at 2.48 Å, 4 Pt at 3.04 Å and 4 Sr at 3.32 Å", "Pt3": "3 Si (1 at 2.42 and 2 at 2.49 Å), 2 Ni at 2.49 Å and 4 Sr at 3.24 Å", "Si1": "4 Pt at 2.49 Å, 4 Ni at 3.04 Å and 4 Sr at 3.22 Å", "Si2": "5 Pt (1 at 2.42 and 4 at 2.48 Å) and 4 Sr at 3.30 Å [1 more Sr at 3.78 Å]"}, "shortest_distances_of_other_pairs_Å": {"Si–Si": 3.93}, "lowest_mixture_of_other_formulas": [{"formula": "SrPt2Si", "space_group": "Cmcm", "share_of_atoms": 0.6, "formation_energy_eV_per_atom": -1.045, "structure_is_from": "our own calculations"}, {"formula": "SrPt2Si2", "space_group": "C2/c", "share_of_atoms": 0.25, "formation_energy_eV_per_atom": -1.004, "structure_is_from": "our own calculations"}, {"formula": "Ni2Si", "space_group": "Pnma", "share_of_atoms": 0.15, "formation_energy_eV_per_atom": -0.529, "structure_is_from": "the Materials Project"}], "energy_above_that_mixture_meV_per_atom": 103}, "structure": {"cell": {"a": 4.293, "c": 9.868}, "sites": [["Sr", "2g", 0, 0.5, 0.2428], ["Ni", "1a", 0, 0, 0], ["Pt", "1c", 0.5, 0.5, 0.5], ["Pt", "1d", 0, 0, 0.5], ["Pt", "2g", 0, 0.5, 0.8712], ["Si", "1b", 0.5, 0.5, 0], ["Si", "2g", 0, 0.5, 0.6261]], "relaxed_in": "r²SCAN", "before_relaxation": {"source": "a calculated one from the Alexandria database", "space_group": "P-4m2", "cell": {"a": 4.326, "c": 9.923}, "sites": [["Sr", "2g", 0, 0.5, 0.242], ["Ni", "1a", 0, 0, 0], ["Pt", "1c", 0.5, 0.5, 0.5], ["Pt", "1d", 0, 0, 0.5], ["Pt", "2g", 0, 0.5, 0.8692], ["Si", "1b", 0.5, 0.5, 0], ["Si", "2g", 0, 0.5, 0.6252]]}}, "notes_on_the_results": {"notes": ["In its magnetic order, a distortion shifts atoms by up to 0.03 Å, which is averaged out in the structure that is given."]}, "run_times": {"relaxation_and_ground_state": ["The learned potential PET-OMat, first guess at the structure, which DFT may not use (10 atoms): 9 s on 4 vCPUs (Intel Xeon).", "Our DFT code, r²SCAN single point, 9 runs (10 atoms): from 11 s (192 k-points, light settings) to 23 s (256 k-points, spin-polarised, light settings) on 4 vCPUs (AMD EPYC), summing to 2.8 min.", "Our DFT code, r²SCAN single point, 10 runs (spin-polarised): from 15 s (10 atoms, 486 k-points) to 90 s (40 atoms, 50 k-points, light settings) on 16 vCPUs, summing to 6.0 min.", "Our DFT code, r²SCAN relaxation, 5 runs: from 8 s (10 atoms, 486 k-points, 5 steps) to 49 s (20 atoms, 135 k-points, spin-polarised, 4 steps) on 16 vCPUs (AMD EPYC), summing to 1.9 min.", "Our DFT code, r²SCAN single point, 3 runs (spin-polarised, light settings): from 49 s (20 atoms, 100 k-points) to 4.6 min (40 atoms, 49 k-points) on 16 vCPUs, summing to 7.4 min.", "Our DFT code, r²SCAN single point with band energies (20 atoms, 256 k-points, bands at 113 k-points, spin-polarised): 2.6 min on 16 vCPUs (Intel Xeon).", "Our DFT code, r²SCAN single point with density of states (20 atoms, 60 k-points, 480-point k-mesh for the density of states, spin-polarised): 71 s on 16 vCPUs (AMD EPYC).", "Our DFT code, r²SCAN+SOC single point with density of states (20 atoms, 60 k-points, 480-point k-mesh for the density of states): 2.0 min on 16 vCPUs (AMD EPYC).", "Together these used 5.8 vCPU-hours."]}}